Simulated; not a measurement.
{"material": "amorphous SiO₂/largely crystalline HfO₂ with an oxide layer of 50% Al and 50% Ta, at 10.9×10¹⁴ cations/cm²", "family": "thinner and thicker dipole layers between amorphous silica and largely crystalline hafnia", "design": {"dopant": "Ta", "codopant": "Al", "share": 50, "cations": 12}, "added_cations_1e14_per_cm2": {"Al": 5.44, "Ta": 5.44}, "method": "Learned potentials made this structure. NEP89 quenched the two films, and PET-MAD relaxed them, and then, with every mass set to 25 u, melted the middle of the stack at 5000 K, held it at 3200 K for 4.5 ps, cooled it to 1400 K in 9 ps and then to 100 K, and relaxed it. r²SCAN at 500 eV (PAW, Γ point, dipole correction) then relaxed it for up to 12 steps, towards 0.12 eV/Å. Atoms tagged 0 stayed where the potentials put them, and those tagged 2 moved as one body. The undoped stacks' and crystalline oxides' values were calculated beforehand in the DFT code, with the same PAW files. A threshold shift is the vacuum step of a blank, which is the same stack with a layer of HfO₂, less this stack's. The blank's layer has as many cations as this one. What HSE06 adds to the blank is taken from a blank with eight. No cell was tested for whether bonds still join the silica to the hafnia.", "check_against_measurements": "At this dose the method failed its check. With La, Al and Y, mean shifts from the blank were 0.37 V off, where predicting no shift gives 0.29, though the three came out in the measured order. From the stack with no layer, which wasn't the check's zero, they were 0.20 V off. The measured values were interpolated or scaled from other doses, and the other elements and quantities are unchecked at this one. Measured with Al alone, in other stacks: +40 mV for each 10¹⁴/cm² (Suarez-Segovia et al., IEEE Electron Device Letters), and +0.12 V for 0.56 nm of its oxide (Zheng et al., IEEE Transactions on Electron Devices, 2022). Measured with Ta alone, in other stacks: about +0.1 V from a cap of unknown dose (Sato et al., VLSI Symposium 2008).", "limits": "There is no silicon channel, gate metal or fixed charge, and the layer was put at the interface by hand. The potentials have no explicit long-range electrostatics. PET-MAD's energies favour large dipoles more than r²SCAN's do, so it probably exaggerates differences between layers. The slab's free faces can set its gap. The melt's height is fixed by an assumed volume for each oxide, which the added thickness mostly repeats.", "note": "This is one small glass. Its step scatters from glass to glass by 0.6 to 1.2 V, depending on the layer, so only the mean of many is a prediction. A state's shares are as the DFT code divides it among the atoms, and another division would give other shares.", "zero_of_the_shifts": "The blank only adds HfO₂ to HfO₂, which should shift nothing, yet its vacuum step lies 0.41 ± 0.05 V from that of the stack with no layer, for an unknown cause. So the zero of these shifts is unsure by about that much, and those from the blank were mostly more negative than the measured ones.", "threshold_shift_of_all_cells_V": {"mean": 0.024, "standard_error": 0.073, "cells": 128, "mean_from_the_stack_with_no_layer": 0.434}, "r2SCAN": {"vacuum_step_hafnia_less_silica_eV": -2.361, "slab_gap_eV": 3.237, "highest_filled_state_shares": {"O": 0.96, "Si": 0.02, "Hf": 0.0, "Ta": 0.0, "Al": 0.02}, "lowest_empty_state_shares": {"O": 0.36, "Si": 0.0, "Hf": 0.14, "Ta": 0.49, "Al": 0.0}, "threshold_shift_V": 0.557, "largest_force_left_eV_per_angstrom": 0.132, "dopants": {"Al": {"effective_coordination_number": 4.02, "oxygen_bond_angstrom": 1.773, "share_of_its_oxygens_on_Si": 0.32, "share_of_its_oxygens_on_Hf": 0.41}, "Ta": {"effective_coordination_number": 4.9, "oxygen_bond_angstrom": 1.933, "share_of_its_oxygens_on_Si": 0.08, "share_of_its_oxygens_on_Hf": 0.62}}, "Si_O_Si_bridges": 44, "oxygens_on_one_Si": 8, "O_O_bonds": 0}, "structure_from_the_learned_potentials": {"cell_angstrom": [10.5, 10.5, 30.0], "elements": "O O Si O O O O Si O O O Si O O O Si O Si Si O O O O O O O Si O Si Si O O O Si O O Si O Si O Si O O O O Si O O Si O Si O O O O Si O O Si O O Si Si O O Si Si O Si Si O O O O Hf O O O O O O O O O Hf Hf O Hf Hf O O Hf O Hf O O O Hf O Hf Hf O O O O O O Hf Hf O O O Hf Hf O O Hf O Hf O O Hf O O O Hf O O O O Hf Hf O Hf O O O Hf O O O O Hf Hf O O Ta O Al O O Ta Al O O O O Al O O O Al Ta O Ta O Al O O O Al O O O Ta Ta O O O O", "tags": "100010011000011001001011001001101010111110011001111100111000010011110011221211122212221211122112112121212221221112121211222212211112221121112121111111111111111111111111111111111111", "positions_angstrom": [[6.398, 9.169, 9.636], [10.329, 9.98, 5.247], [3.38, 1.358, 5.95], [6.757, 5.049, 8.144], [0.25, 9.392, 10.0], [6.169, 8.656, 5.446], [4.841, 9.188, 7.629], [4.126, 9.509, 11.81], [6.072, 2.581, 17.831], [3.032, 5.545, 5.022], [8.821, 7.913, 5.323], [7.364, 7.682, 5.99], [7.902, 3.769, 6.175], [6.266, 5.456, 10.45], [3.016, 2.248, 10.236], [0.332, 0.782, 6.065], [10.494, 8.426, 7.355], [4.058, 2.129, 8.989], [10.331, 9.633, 8.444], [9.469, 2.91, 8.171], [7.34, 10.006, 13.972], [4.723, 3.605, 8.771], [9.0, 7.383, 13.842], [5.108, 0.904, 9.295], [10.488, 4.592, 6.467], [1.016, 7.548, 5.056], [9.975, 3.891, 9.402], [3.54, 8.05, 5.684], [9.413, 3.357, 6.61], [7.028, 9.881, 12.389], [7.342, 3.088, 12.735], [0.295, 0.471, 7.669], [10.413, 3.218, 10.779], [10.304, 8.426, 5.725], [5.591, 9.063, 12.309], [1.853, 0.997, 5.629], [9.827, 9.796, 11.351], [8.2, 7.353, 9.973], [3.358, 2.155, 11.87], [6.859, 2.967, 10.114], [10.402, 2.047, 11.857], [9.912, 2.078, 5.743], [6.963, 6.157, 5.686], [8.829, 4.95, 9.675], [0.834, 4.664, 8.927], [3.625, 4.202, 5.788], [1.872, 6.428, 7.187], [2.881, 8.838, 12.664], [7.714, 8.52, 9.0], [3.917, 9.289, 10.219], [6.103, 4.232, 9.387], [9.461, 0.885, 11.252], [3.558, 1.579, 7.557], [3.666, 2.724, 5.098], [4.902, 2.748, 11.814], [5.028, 9.795, 9.118], [3.636, 0.525, 12.234], [4.324, 0.111, 5.483], [2.386, 6.914, 5.703], [5.187, 4.408, 6.155], [7.48, 7.823, 7.59], [7.867, 5.896, 10.568], [4.714, 9.126, 6.028], [2.556, 3.998, 7.011], [0.308, 9.478, 12.564], [8.414, 3.026, 13.945], [6.453, 2.387, 11.591], [1.368, 1.372, 11.976], [6.7, 4.818, 6.532], [1.29, 4.928, 7.423], [8.234, 5.688, 12.071], [8.714, 9.75, 8.7], [6.532, 5.764, 24.914], [1.282, 8.518, 23.153], [1.036, 3.243, 20.832], [1.274, 5.791, 22.962], [5.351, 5.053, 19.248], [4.155, 5.297, 16.31], [4.899, 9.574, 19.132], [4.786, 8.52, 23.142], [4.785, 0.545, 22.957], [6.532, 0.514, 24.909], [8.3, 4.228, 19.045], [3.03, 5.766, 24.908], [10.035, 9.638, 23.451], [8.28, 1.801, 24.546], [6.665, 4.515, 21.325], [8.281, 7.05, 24.544], [1.227, 10.489, 20.587], [2.438, 1.761, 20.194], [10.251, 6.761, 20.568], [4.782, 1.803, 24.54], [4.781, 3.269, 23.151], [4.783, 0.168, 20.749], [1.835, 6.46, 18.534], [10.032, 8.203, 24.978], [3.738, 6.946, 20.196], [8.376, 0.088, 20.757], [6.53, 8.206, 24.966], [5.416, 6.182, 20.967], [4.782, 7.055, 24.535], [8.428, 6.578, 18.462], [6.53, 2.956, 24.975], [5.165, 2.042, 20.48], [1.278, 3.266, 23.151], [10.029, 5.761, 24.914], [8.288, 8.515, 23.153], [8.557, 5.789, 20.514], [10.027, 4.385, 23.444], [10.029, 2.954, 24.971], [3.512, 3.728, 17.976], [2.43, 4.72, 21.052], [6.478, 3.206, 19.705], [3.028, 4.386, 23.444], [10.071, 9.671, 21.4], [3.035, 8.205, 24.965], [9.568, 2.173, 18.489], [10.035, 0.513, 24.923], [4.505, 9.623, 17.246], [10.43, 8.582, 17.402], [3.029, 2.955, 24.971], [3.035, 9.638, 23.44], [8.288, 0.54, 22.966], [4.783, 5.79, 22.958], [7.049, 7.11, 20.792], [1.28, 1.802, 24.543], [3.036, 0.514, 24.908], [3.718, 0.981, 17.743], [6.548, 9.954, 21.36], [8.399, 9.441, 19.234], [3.771, 5.938, 18.316], [6.532, 4.387, 23.445], [8.278, 3.262, 23.151], [1.279, 7.052, 24.542], [7.898, 1.718, 19.636], [4.241, 8.686, 15.211], [8.279, 5.79, 22.962], [1.655, 6.694, 20.787], [10.249, 1.566, 20.551], [3.023, 9.903, 21.391], [1.277, 0.543, 22.962], [0.913, 0.7, 18.428], [6.538, 9.638, 23.44], [0.816, 0.036, 16.38], [7.913, 1.918, 15.03], [2.824, 2.831, 13.252], [9.858, 7.968, 15.299], [9.414, 3.482, 16.946], [1.757, 10.384, 12.86], [4.717, 7.451, 17.347], [9.29, 0.782, 17.058], [2.397, 2.138, 18.22], [1.448, 8.167, 18.156], [6.448, 6.551, 14.406], [3.566, 6.53, 14.14], [6.676, 0.799, 11.719], [4.328, 2.442, 15.429], [2.797, 8.1, 14.259], [8.322, 9.211, 11.669], [8.437, 4.515, 14.608], [1.226, 8.028, 14.975], [2.699, 2.029, 14.789], [8.459, 5.04, 17.086], [8.14, 8.617, 16.375], [7.881, 0.099, 15.695], [9.94, 4.306, 21.349], [7.967, 5.973, 13.701], [9.602, 6.27, 16.215], [2.037, 0.341, 14.58], [1.654, 2.042, 16.337], [8.731, 8.284, 18.031], [9.845, 9.952, 15.093], [0.812, 3.362, 18.851], [6.647, 4.78, 16.536], [4.912, 6.844, 15.349], [5.068, 3.56, 16.671], [2.384, 9.283, 17.151], [9.858, 2.569, 13.309], [1.491, 8.63, 19.832], [6.223, 10.464, 16.529]]}, "structure_after_r2SCAN": {"cell_angstrom": [10.5, 10.5, 30.0], "elements": "O O Si O O O O Si O O O Si O O O Si O Si Si O O O O O O O Si O Si Si O O O Si O O Si O Si O Si O O O O Si O O Si O Si O O O O Si O O Si O O Si Si O O Si Si O Si Si O O O O Hf O O O O O O O O O Hf Hf O Hf Hf O O Hf O Hf O O O Hf O Hf Hf O O O O O O Hf Hf O O O Hf Hf O O Hf O Hf O O Hf O O O Hf O O O O Hf Hf O Hf O O O Hf O O O O Hf Hf O O Ta O Al O O Ta Al O O O O Al O O O Al Ta O Ta O Al O O O Al O O O Ta Ta O O O O", "tags": "100010011000011001001011001001101010111110011001111100111000010011110011221211122212221211122112112121212221221112121211222212211112221121112121111111111111111111111111111111111111", "positions_angstrom": [[6.473, 9.125, 9.648], [10.329, 9.98, 5.247], [3.38, 1.358, 5.95], [6.757, 5.049, 8.144], [0.389, 9.326, 9.94], [6.169, 8.656, 5.446], [4.841, 9.188, 7.629], [4.445, 9.445, 11.867], [6.616, 2.587, 18.004], [3.032, 5.545, 5.022], [8.821, 7.913, 5.323], [7.364, 7.682, 5.99], [7.902, 3.769, 6.175], [6.29, 5.372, 10.478], [3.195, 2.214, 10.309], [0.332, 0.782, 6.065], [10.494, 8.426, 7.355], [4.127, 2.094, 8.979], [10.331, 9.633, 8.444], [9.469, 2.91, 8.171], [7.797, 9.986, 13.984], [4.723, 3.605, 8.771], [9.708, 7.211, 13.888], [5.177, 0.862, 9.256], [10.488, 4.592, 6.467], [1.016, 7.548, 5.056], [10.018, 3.837, 9.432], [3.54, 8.05, 5.684], [9.413, 3.357, 6.61], [7.371, 9.843, 12.409], [7.653, 3.008, 12.661], [0.295, 0.471, 7.669], [10.67, 3.051, 10.666], [10.304, 8.426, 5.725], [5.921, 9.04, 12.377], [1.853, 0.997, 5.629], [10.134, 9.69, 11.375], [8.263, 7.246, 9.901], [3.597, 2.089, 11.923], [6.931, 2.9, 10.041], [10.718, 1.972, 11.832], [9.912, 2.078, 5.743], [6.963, 6.157, 5.686], [8.867, 4.789, 9.982], [0.792, 4.718, 8.922], [3.625, 4.202, 5.788], [1.872, 6.428, 7.187], [3.272, 8.77, 12.807], [7.775, 8.468, 9.004], [4.091, 9.222, 10.305], [6.136, 4.188, 9.377], [9.767, 0.775, 11.34], [3.558, 1.579, 7.557], [3.666, 2.724, 5.098], [5.154, 2.649, 11.862], [5.106, 9.75, 9.119], [3.915, 0.455, 12.271], [4.324, 0.111, 5.483], [2.386, 6.914, 5.703], [5.187, 4.408, 6.155], [7.48, 7.823, 7.59], [7.861, 5.875, 10.643], [4.714, 9.126, 6.028], [2.556, 3.998, 7.011], [0.702, 9.386, 12.524], [8.75, 3.0, 13.861], [6.692, 2.317, 11.554], [1.691, 1.334, 12.059], [6.7, 4.818, 6.532], [1.29, 4.928, 7.423], [8.053, 5.994, 12.181], [8.743, 9.733, 8.758], [7.265, 5.809, 25.08], [2.015, 8.563, 23.319], [1.693, 3.27, 20.926], [2.007, 5.835, 23.128], [5.985, 5.064, 19.42], [4.829, 5.313, 16.489], [5.585, 9.645, 19.27], [5.519, 8.565, 23.307], [5.518, 0.59, 23.122], [7.266, 0.559, 25.075], [8.911, 4.357, 19.295], [3.763, 5.81, 25.074], [10.768, 9.683, 23.617], [9.014, 1.846, 24.712], [7.348, 4.545, 21.501], [9.014, 7.094, 24.709], [1.928, 10.506, 20.723], [3.09, 1.774, 20.275], [10.932, 6.835, 20.813], [5.515, 1.847, 24.706], [5.514, 3.313, 23.317], [5.504, 0.193, 20.911], [2.479, 6.49, 18.698], [10.765, 8.247, 25.144], [4.409, 6.98, 20.369], [9.103, 0.166, 20.912], [7.263, 8.25, 25.131], [6.085, 6.199, 21.122], [5.515, 7.1, 24.701], [9.108, 6.685, 18.674], [7.263, 3.0, 25.141], [5.866, 2.078, 20.684], [2.011, 3.31, 23.316], [10.762, 5.806, 25.08], [9.021, 8.56, 23.319], [9.237, 5.864, 20.733], [10.76, 4.429, 23.609], [10.762, 2.998, 25.137], [4.121, 3.73, 18.091], [3.081, 4.757, 21.129], [7.138, 3.241, 19.844], [3.762, 4.431, 23.609], [10.784, 9.716, 21.573], [3.768, 8.249, 25.13], [10.245, 2.082, 18.551], [10.768, 0.557, 25.088], [5.131, 9.666, 17.391], [11.069, 8.585, 17.51], [3.762, 2.999, 25.136], [3.768, 9.682, 23.606], [9.021, 0.584, 23.131], [5.516, 5.834, 23.124], [7.698, 7.155, 20.981], [2.013, 1.846, 24.708], [3.77, 0.558, 25.073], [4.356, 1.007, 17.838], [7.279, 10.01, 21.52], [9.173, 9.576, 19.347], [4.402, 5.928, 18.484], [7.265, 4.431, 23.611], [9.012, 3.306, 23.317], [2.012, 7.096, 24.708], [8.588, 1.78, 19.743], [4.788, 8.745, 15.362], [9.012, 5.834, 23.128], [2.34, 6.739, 20.953], [10.92, 1.577, 20.693], [3.732, 9.939, 21.55], [2.01, 0.588, 23.128], [1.51, 0.704, 18.524], [7.272, 9.682, 23.606], [1.372, -0.044, 16.447], [8.358, 1.905, 15.028], [3.17, 2.777, 13.348], [10.408, 7.885, 15.392], [9.935, 3.491, 17.158], [2.11, 10.323, 12.925], [5.286, 7.491, 17.525], [9.909, 0.779, 17.051], [3.004, 2.138, 18.288], [2.089, 8.19, 18.288], [7.105, 6.716, 14.742], [4.171, 6.556, 14.311], [6.981, 0.731, 11.689], [4.857, 2.475, 15.511], [3.356, 8.107, 14.415], [8.626, 9.102, 11.687], [8.819, 4.474, 14.486], [1.795, 8.06, 15.171], [3.22, 1.992, 14.876], [9.039, 5.082, 17.378], [8.77, 8.595, 16.483], [8.462, 0.09, 15.668], [10.644, 4.344, 21.516], [8.422, 6.016, 13.792], [10.15, 6.214, 16.346], [2.495, 0.311, 14.645], [2.242, 2.001, 16.445], [9.379, 8.368, 18.155], [10.376, 9.883, 15.121], [1.433, 3.362, 18.957], [7.3, 4.757, 16.742], [5.492, 6.917, 15.538], [5.672, 3.54, 16.773], [3.006, 9.316, 17.296], [10.195, 2.559, 13.252], [2.166, 8.668, 19.961], [6.867, 10.418, 16.625]]}, "run_times": ["melt and quench of 2 cells with the learned potential PET-MAD, 64 runs (180 atoms): 3,320 to 6,117 s each on 4 vCPUs (AMD EPYC, Intel Xeon).", "r²SCAN relaxation, 128 runs (180 atoms): 128 to 906 s each on 16 vCPUs (AMD EPYC, Intel Xeon).", "HSE06 single point, 4 runs (180 atoms): 454 to 671 s each on 16 vCPUs (AMD EPYC)."]}